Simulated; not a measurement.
{"formula": "ErCo3Si2", "space_group": "Imma", "property": "pair of antisites", "of": {"defect": "Co and Si on each other's sites", "charge": 0}, "method": {"name": "r²SCAN supercell, relaxed in a fixed cell", "program": "our DFT code", "known_error": "It wasn't checked against measurement; in our tests larger cells changed it by up to 0.52 eV, and may change it by more where the two atoms aren't neighbours or leave their sites."}, "notes": ["Two nearby atoms of unlike elements, from among Co, Er and Si, were exchanged in a supercell of 72 atoms that repeats every 10.3 Å, and all atoms were relaxed in the fixed cell.", "An element's sites are numbered in the order in which the structure lists them.", "The remaining notes are on the crystal's structure and ground state.", "Er is calculated as trivalent, with its 4f electrons held in the core, so their moment and levels are left out. Its PAW file is pslibrary's, regenerated with an added f projector that was set by agreement with VASP.", "r²SCAN puts the magnetic metals Cr, Fe and Co too low in energy beside many of their compounds, so one that has been made can seem unstable, most of all where that element is among its competing phases."], "values": {"energy_to_exchange_two_nearby_atoms_eV": 2.87}, "structure": {"cell": {"a": 6.781, "b": 8.943, "c": 5.183}, "sites": [["Er", "4e", 0, 0.25, 0.715], ["Co", "4c", 0.25, 0.25, 0.25], ["Co", "8f", 0.2786, 0, 0], ["Si", "8h", 0, 0.08, 0.2028]], "relaxed_in": "r²SCAN", "starting_structure": "a calculated one from the Materials Project"}, "ground_state": {"method": "r²SCAN", "program": "our DFT code", "energy_above_hull_meV_per_atom": 15, "magnetic_order_without_4f_moments": "none"}, "notes_on_the_results": {"notes": ["The cheapest pair that stays exchanged is Co1–Si (2.29 Å), whose exchange takes 2.87 eV.", "The mean distance to the atoms that were nearest to each site goes from 2.29 to 2.37 Å with Si on Co1's site (1 Co and 3 Si, which end at 2.24 to 2.42 Å) and from 2.28 to 2.32 Å with Co on Si's site (1 Si and 5 Co, which end at 2.24 to 2.40 Å).", "The exchanged atoms' moments: Co +1.7 μB, against +0.0 on its own site. Each is counted in a sphere whose size follows the atom's shortest bond, so part of a change can come from that. It has a moment of 3.37 μB.", "A learned potential (PET-OMat) gave DFT its first guesses, and found no other low minimum by pushing the atoms around this pair, leaving aside any in which it goes back. Also relaxed: Co2–Si (2.27 Å), at the same energy; Co2–Si (2.28 Å), 0.29 eV higher; Co2–Er (4.72 Å), 3.33 eV higher; Co1–Er (4.79 Å), 3.42 eV higher; Co2–Er (4.88 Å), 3.75 eV higher. Part of that comparison is only on the relaxation's coarser k-points. Co1–Er (2.95 Å), Co2–Er (3.28 Å), Co2–Er (2.91 Å) and Co1–Er (3.25 Å) don't count, since on relaxing one of the two atoms goes back to its own site. Further pairs were relaxed only with that potential, which puts Er–Si (2.95 Å), Er–Si (2.98 Å) and Er–Si (3.06 Å) higher, though it can misrank them."]}, "run_times": {"this_property": ["The learned potential PET-OMat, relaxations of a supercell with an antisite pair, 2 runs (72 atoms): 65 s (3 defect positions) and 73 s (10 defect positions) on 16 vCPUs (AMD EPYC).", "Our DFT code, r²SCAN relaxation in a fixed cell, 26 runs (72 atoms, 20 k-points): from 59 s (5 steps) to 12 min (spin-polarised, 10 steps) on 16 vCPUs, summing to 1.7 h.", "Our DFT code, r²SCAN single point, 18 runs: from 15 s (12 atoms, 1,152 k-points) to 5.5 min (72 atoms, 20 k-points, spin-polarised) on 16 vCPUs, summing to 52 min.", "Our DFT code, r²SCAN single point (12 atoms, 120 k-points): 5 s on 4 vCPUs (AMD EPYC).", "Our DFT code, r²SCAN single point, 4 runs (72 atoms, 192 k-points, spin-polarised): 8.1 to 13 min each on 32 vCPUs (AMD EPYC), summing to 38 min.", "Together these used 61 vCPU-hours.", "Its runs, timed or not, include those on the perfect crystal."]}}